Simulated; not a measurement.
{"formula": "MgV2O2(BO3)", "space_group": "Pbam", "property": "electric field gradients and quadrupole couplings", "method": {"name": "r²SCAN+U (U = 1 eV on V)", "program": "dft", "known_error": "In our tests on 74 crystals, none a known magnet or with a U, 83 quadrupole couplings lay typically 10% from the measured ones, but small ones can be far off, and in four salts with nearly degenerate d orbitals Fe's Mössbauer splittings were mostly 1.6 to 3 times too large."}, "notes": ["The gradients are for atoms at rest. Vzz is the tensor's principal value of largest size. A coupling is the size of eQVzz/h, for the isotope's tabulated quadrupole moment Q (Stone, IAEA, INDC(NDS)-0833, 2021). A site's number counts its element's sites in the structure's order.", "The gradients are those of the magnetic state, whose order, uneven filling of the orbitals or slight distortion can give a site a gradient or an asymmetry that the structure's symmetry forbids. Where it makes a site's atoms differ, the largest is given. An NQR line leaves out the hyperfine field of that order, which would split it.", "The remaining notes are on the crystal's structure and ground state.", "In our tests on oxides, the gap in r²SCAN with a U missed measured ones by 0.5 eV on average, and was about as often too wide as too narrow.", "r²SCAN+U can choose the wrong magnetic order, or give one to a crystal that really has none."], "caution": "Some of these results are doubtful; see the notes after them.", "values": {"sites": {"Mg": {"Vzz_1e21_V_per_m2": -1.89, "asymmetry": 0.12, "isotope": "25Mg", "quadrupole_coupling_size_MHz": 9.12, "highest_NQR_line_MHz": 2.73}, "V1": {"Vzz_1e21_V_per_m2": -4.86, "asymmetry": 0.02, "isotope": "51V", "quadrupole_coupling_size_MHz": 6.11, "highest_NQR_line_MHz": 1.31}, "V2": {"Vzz_1e21_V_per_m2": -3.06, "asymmetry": 0.81, "isotope": "51V", "quadrupole_coupling_size_MHz": 3.85, "highest_NQR_line_MHz": 0.767}, "V3": {"Vzz_1e21_V_per_m2": -5.23, "asymmetry": 0.83, "isotope": "51V", "quadrupole_coupling_size_MHz": 6.58, "highest_NQR_line_MHz": 1.31}, "B": {"Vzz_1e21_V_per_m2": 2.72, "asymmetry": 0.05, "Vzz_axis": "along c", "isotope": "11B", "quadrupole_coupling_size_MHz": 2.67, "highest_NQR_line_MHz": 1.34}, "O1": {"Vzz_1e21_V_per_m2": -2.3, "asymmetry": 0.48, "isotope": "17O", "quadrupole_coupling_size_MHz": 1.42, "highest_NQR_line_MHz": 0.409}, "O2": {"Vzz_1e21_V_per_m2": -5.45, "asymmetry": 0.37, "isotope": "17O", "quadrupole_coupling_size_MHz": 3.38, "highest_NQR_line_MHz": 0.988}, "O3": {"Vzz_1e21_V_per_m2": 5.92, "asymmetry": 0.6, "isotope": "17O", "quadrupole_coupling_size_MHz": 3.67, "highest_NQR_line_MHz": 1.04}, "O4": {"Vzz_1e21_V_per_m2": 5.8, "asymmetry": 0.51, "isotope": "17O", "quadrupole_coupling_size_MHz": 3.59, "highest_NQR_line_MHz": 1.03}, "O5": {"Vzz_1e21_V_per_m2": 6.01, "asymmetry": 0.69, "isotope": "17O", "quadrupole_coupling_size_MHz": 3.72, "highest_NQR_line_MHz": 1.04}}}, "structure": {"cell": {"a": 9.303, "b": 12.415, "c": 3.015}, "sites": [["Mg", "4g", 0.0019, 0.2785, 0], ["V", "2a", 0, 0, 0], ["V", "2d", 0, 0.5, 0.5], ["V", "4h", 0.2434, 0.1128, 0.5], ["B", "4h", 0.2269, 0.858, 0.5], ["O", "4g", 0.1116, 0.1436, 0], ["O", "4g", 0.1128, 0.5783, 0], ["O", "4h", 0.1249, 0.3554, 0.5], ["O", "4h", 0.1487, 0.7634, 0.5], ["O", "4h", 0.1547, 0.9556, 0.5]], "relaxed_in": "r²SCAN+U (U = 1 eV on V)", "starting_structure": "a guess, made by putting other elements into another crystal's structure, and relaxing or resizing it with learned potentials"}, "ground_state": {"method": "r²SCAN+U", "program": "dft", "energy_above_hull_meV_per_atom": 0, "magnetic_order": "antiferromagnetic"}, "notes_on_the_results": {"notes": ["Among the atoms of B, Vzz lies along 4 different directions.", "By Löwdin's projections, B's p orbital along the axis of Vzz holds 0.53 electrons, and the two across it 0.64 each on average. These counts move charge from anions to cations, so they compare only between sites with like neighbours, and to about 0.03 electron. In our tests an imbalance of under 0.2 electron followed the gradient poorly.", "Where the asymmetry is near 1, Vzz's sign and axis say little.", "The remaining notes are on the crystal's structure and ground state.", "In its magnetic order, a distortion shifts atoms by up to 0.09 Å, which is averaged out in the structure that is given.", "The electrons with a U may settle in several states, and this is the lowest that a search found in this cell."]}, "run_times": {"this_property": ["r²SCAN+U single point with electric field gradients (72 atoms, 60 k-points, spin-polarised): 4.5 min on 16 vCPUs (AMD EPYC).", "r²SCAN+U single point (72 atoms, 60 k-points, spin-polarised): 5.7 min on 16 vCPUs (AMD EPYC).", "Together these used 2.7 vCPU-hours."]}}